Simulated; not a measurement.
{"formula": "VPt3", "space_group": "Pm-3m", "property": "electric field gradients and quadrupole couplings", "method": {"name": "r²SCAN", "program": "dft", "known_error": "In our tests on 74 crystals, none a known magnet or with a U, 83 quadrupole couplings lay typically 10% from the measured ones, but small ones can be far off, and in four salts with nearly degenerate d orbitals Fe's Mössbauer splittings were mostly 1.6 to 3 times too large."}, "notes": ["The gradients are for atoms at rest. Vzz is the tensor's principal value of largest size.", "Spin–orbit coupling is left out, which can move the gradients at and beside Pt. In our tests it moved some heavy elements' by next to nothing, and Bi's in Bi₂Se₃ by over half.", "The gradients are those of the magnetic state, whose order, uneven filling of the orbitals or slight distortion can give a site a gradient or an asymmetry that the structure's symmetry forbids. Where it makes a site's atoms differ, the largest is given.", "The remaining notes are on the crystal's structure and ground state.", "r²SCAN can give a metal moments that are too large, or that the real one lacks, and can choose the wrong order."], "values": {"sites": {"V": {"Vzz_1e21_V_per_m2": 0.0}, "Pt": {"Vzz_1e21_V_per_m2": null}}}, "structure": {"cell": {"a": 3.899}, "sites": [["V", "1a", 0, 0, 0], ["Pt", "3c", 0, 0.5, 0.5]], "relaxed_in": "r²SCAN", "starting_structure": "a measured one from the Crystallography Open Database"}, "ground_state": {"method": "r²SCAN", "program": "dft", "energy_above_hull_meV_per_atom": 0, "magnetic_order": "ferromagnetic"}, "notes_on_the_results": {"notes": ["In 10²¹ V/m², Vzz comes out as −3.23 (asymmetry 0.00) at Pt. That isn't given as a value, since it's what is left of large parts that cancel, on which our codes have disagreed."]}, "run_times": {"this_property": ["r²SCAN single point with electric field gradients (4 atoms, 16,000 k-points, spin-polarised): 25 s on 16 vCPUs (Intel Xeon).", "r²SCAN single point with electric field gradients (4 atoms, 6,912 k-points, spin-polarised): 38 s on 4 vCPUs (AMD EPYC).", "Together these used 9.2 vCPU-minutes."]}}